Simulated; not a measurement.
{"formula": "Lu2Ti4O11", "space_group": "C2/c", "property": "point defect", "of": {"defect": "N on O's site", "site": ["O", "4e", 0, 0.6819, 0.25]}, "method": {"name": "r²SCAN supercell at one k-point, searched from several starting structures in PBEsol, relaxed in VASP, given its energies by single points in our DFT code, corrected for its size, and set against HSE06's band edges", "program": "VASP 6.6.1 for the supercells' structures, with our DFT code for their energies, our DFT code for the band edges and the permittivity, and pydefect 0.10.1 for the correction", "known_error": "Twenty-four acceptors' levels were 0.26 eV from measured ones on average, and mostly too deep; formation energies were 0.5 eV off for Schottky and Frenkel pairs, nearly all in halides, and a like calculation of neutral oxygen vacancies was 0.8 eV off. All those tests but the oxygen vacancies' had VASP's energies for the supercells, and not our DFT code's. The cells weren't relaxed again in our DFT code, which would usually change the energies only slightly. A capture's relaxation and emission peak are more sensitive to that."}, "notes": ["The remaining notes are on the crystal's structure and ground state.", "In a wide-gap oxide of Ti, V, Nb, Ta, Mo or W, the gap in r²SCAN is typically 0 to 15% below the measured edge of absorption, by our tests."], "structure": {"cell": {"a": 13.235, "b": 4.991, "c": 12.79, "beta": 111.08}, "sites": [["Lu", "8f", 0.1883, -0.0021, 0.1156], ["Ti", "8f", 0.0319, 0.4815, 0.4031], ["Ti", "8f", 0.1118, 0.0161, 0.8236], ["O", "4e", 0, 0.6819, 0.25], ["O", "8f", 0.0427, 0.1607, 0.1681], ["O", "8f", 0.0763, 0.3504, 0.5551], ["O", "8f", 0.1275, 0.2024, 0.9545], ["O", "8f", 0.1641, 0.3103, 0.39], ["O", "8f", 0.2202, 0.1539, 0.7885]], "relaxed_in": "r²SCAN", "starting_structure": "a guess, made by putting other elements into another crystal's structure, and relaxing or resizing it with learned potentials"}, "values": {"host_band_gap_eV": 4.81, "stable_charges": null, "transition_levels": [{"charges": "+3/+2", "above_valence_band_eV": null, "below_conduction_band_eV": null}, {"charges": "+2/-1", "above_valence_band_eV": null, "below_conduction_band_eV": null}], "formation_energy_with_fermi_level_at_valence_band_top_eV": {"+3": null, "+2": null, "+1": null, "0": 2.62, "-1": 4.32}, "formation_energy_with_fermi_level_in_mid_gap_eV": 1.92, "growth_for_these_energies": {"favours_the_defect": "most", "chemical_potentials_from_elements_at_0_K_eV": {"N": -1.03, "O": -3.56}, "in_equilibrium_with": ["N₂ gas at 1000 K and 1 bar", "solid TiO₂ from the Materials Project", "solid TiN from the Materials Project"]}, "unpaired_electrons": {"+3": null, "+2": null, "-1": 0}, "capture_of_a_carrier": {"charge_before": 0, "captures": "electron", "zero_phonon_line_eV": 3.11, "relaxation_energy_eV": 1.19, "mean_phonon_energy_meV": 59, "huang_rhys_factor": null, "classical_barrier_to_nonradiative_capture_eV": null, "emission_peak_if_radiative_eV": 1.93, "emission_width_at_300_K_eV": 0.69}}, "ground_state": {"method": "r²SCAN", "program": "our DFT code", "energy_above_hull_meV_per_atom": 5, "magnetic_order": "none"}, "notes_on_the_results": {"notes": ["Charges from +3 to −1 were calculated, in a supercell of 102 atoms whose images lie 10.0 Å apart. There, at one mean-value k-point, away from Γ, VASP relaxed 20 defect structures with PBEsol, and then, with r²SCAN, the best at each charge that the defect held. A relaxation stops, often at its first step in the second functional, once it is predicted to gain under 4 meV more in the first or 8 meV in the second, and that gain is counted. One that runs out of steps may have up to 50 meV left. The size correction (after Kumagai and Oba) uses a static permittivity of 18 to 47 by axis. Of three sites it is on the one that is lowest at a charge of −1, by 0.50 and 0.86 eV in PBEsol. Its other charges were started only there, and on another site its levels may differ. Of the six sites that O has, only three were calculated.", "Aligned by the mean electrostatic potential, HSE06's valence-band top lies 0.70 eV below r²SCAN's, and its conduction-band bottom 0.59 eV above r²SCAN's, whose gap is 3.51 eV with the supercell's settings. Unless it is said below, a deep level stays put while those edges move, so its depth changes by that edge's shift.", "The formation energies and levels are from single points in our DFT code with r²SCAN, at the same k-point, on the structures that VASP relaxed: the perfect cell's and the defect's at charges of +3, +2, +1, 0 and −1. The elements' energies are our DFT code's too, as the chemical potentials are. The structures, the spins, the orbitals that decide which states count and the relaxation that follows a capture are VASP's. So are r²SCAN's own gap and band edges above, and the energy by which the perfect crystal traps a carrier, which therefore compares only roughly with the energies here.", "A charge between +2 and −1 may be stable too.", "At a charge of −1, it has 4 Ti at 1.99 to 2.06 Å, where O had 4 Ti at 2.09 Å. At a charge of +2, with one unpaired electron and 62% of the atoms' spin on one N, it has 1 O at 1.36 Å and 2 Ti at 2.15 Å, where O had 4 Ti at 2.09 Å (of which 2 Ti are now 2.52 to 2.62 Å away), and lies 0.7 Å off the site, and one O atom has moved 1.0 Å towards the defect's site. At a charge of +3, with two unpaired electrons and 59% of the atoms' spin on one N, it has 1 O at 1.29 Å and 1 Ti at 2.30 Å, where O had 4 Ti at 2.09 Å (of which 3 Ti are now 2.29 to 2.90 Å away), and lies 0.9 Å off the site, and one O atom has moved 0.9 Å towards the defect's site.", "These energies put the crystal 5 meV per atom above its competing phases of other formulas, which is within the functional's error, so it is taken as level with them, which narrows the chemical potentials' range or fixes them.", "At a charge of 0 the defect can capture an electron from the conduction-band bottom, which frees 3.11 eV. The atoms then move, by 2.8 amu^½ Å in mass-weighted distance, and give 1.19 eV to phonons, so the emission peaks at 1.93 eV. Of that relaxation, 0.32 eV is the correction for the cell's size, mostly for the ions' polarisation beyond it. The motion and its forces are only those within the cell. By the forces that set off that motion, the phonons' mean energy is 59 meV. That makes the band 0.62 eV wide at half its height in the cold, and 0.69 eV at 300 K. The classical barrier to capture and the Huang–Rhys factor are too sensitive to the small forces that were left on the initial structure to be given. Any error in HSE06's gap passes into these energies. This capture is at the level (0/−1), 1.70 eV above the valence-band top and 3.11 eV below the conduction-band bottom. That isn't among the levels above, since the state at a charge of 0 didn't come out stable. In that state, with one unpaired electron and 68% of the atoms' spin on one N, it has 4 Ti at 2.13 Å, where O had 4 Ti at 2.09 Å. Stiff modes rule the phonons' mean energy, so a Huang–Rhys factor made from it would be a lower bound. The electron is taken from its band's edge, though by this method it first traps itself in this crystal, by 0.57 eV, which would lower the zero-phonon line by as much. In our tests in GaN, this method's emission peaks were 0.15 to 0.9 eV too low.", "N₂ and O₂ are taken as no richer than at 1000 K and 1 bar, and all else is at 0 K. With the Fermi level near enough to the valence-band top, or less than 0.49 eV below the conduction-band bottom, its energy is below zero, so it would form until it had pushed the Fermi level back.", "No charge more positive than +3 was calculated, though it may reach one, so a level may be missing, and the formation energy too high. Each charge's spin was chosen at a k-point that splits degenerate levels, and in PBEsol unless another came close there, so a higher one may be the true one. Only the nearest neighbours are listed, so longer bonds may be left out. In such a compound of Ti, HSE06's gap may be too wide as well as too narrow, and the levels' depths err with it. The edges' error also passes into the formation energies of charged states, and of those with a shallow or localised carrier.", "With two or more holes, this defect may have a lower structure than the search found, since the atoms around it can then bond or move in more ways than were tried. So the values that this is likeliest to change aren't given, and the others are for the structures that were found."]}, "run_times": {"this_property": ["Our DFT code, r²SCAN single point (34 atoms, 30 k-points): 36 s on 4 vCPUs (Intel Xeon).", "Our DFT code, HSE06 single point with band energies (34 atoms, 25 k-points, bands at 5 k-points): 3.6 min on 16 vCPUs (AMD EPYC).", "Our DFT code, r²SCAN single point with band energies (34 atoms, 54 k-points, bands at 4 k-points): 7 s on 16 vCPUs (AMD EPYC).", "Our DFT code, r²SCAN DFPT Γ-point phonons, permittivity and Born charges with their ground state (34 atoms, 30 k-points, further k-points of its own for the field's response): 2.1 min on 16 vCPUs (AMD EPYC).", "pydefect, finite-size charge corrections, 24 runs: 2 to 3 s each on 4 vCPUs, summing to 55 s.", "Our DFT code, r²SCAN single point, 6 runs (102 atoms, 1 k-point): from 1.8 min (charged cell) to 4.7 min (spin-polarised) on 4 vCPUs (Intel Xeon), summing to 19 min.", "Its runs, timed or not, include those on the perfect crystal, and any on an element, but not those behind its hull of competing phases."]}}